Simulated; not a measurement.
{"material": "amorphous Fe₆₉P₂₄Co₇", "nominal_atomic_percent": {"Co": 7.0, "Fe": 69.0, "P": 24.0}, "how_its_cells_were_made": "The learned potential PET-OMat-S 1.0 cooled 4 melts of about 100 atoms (starting temperature 1500 to 1700 K) at 16 to 18 K/ps, with its pressure corrected to DFT's, to 45% of their starting temperature, and then to 300 K in a few ps. VASP, in r²SCAN at one k-point, with collinear spin from a ferromagnetic start, then relaxed each glass's atoms and volume at 0 K. So fast a quench leaves more disorder than a real glass has, and the composition may really crystallise or unmix.", "cell": "Number 4 of 4. One cell's values scatter about the glass's.", "atoms_in_the_cell": {"Co": 7, "Fe": 71, "P": 25}, "structure": {"method": "A learned potential's quench, relaxed in r²SCAN by VASP.", "cubic_cell_side_angstrom": 10.656, "positions_angstrom": {"Co": [[4.36, 0.86, 8.62], [7.76, 9.87, 6.78], [6.25, 5.63, 9.36], [0.35, 3.88, 10.03], [0.77, 8.7, 0.2], [5.78, 6.2, 5.7], [2.2, 2.24, 9.35]], "Fe": [[3.31, 9.36, 7.77], [6.36, 2.82, 9.22], [7.65, 0.53, 2.45], [3.63, 10.18, 3.82], [8.82, 10.44, 4.79], [5.52, 9.38, 1.9], [2.41, 10.44, 10.13], [1.15, 4.36, 2.11], [8.69, 5.8, 9.48], [0.09, 0.73, 9.95], [6.2, 9.33, 8.63], [0.52, 6.39, 9.72], [2.67, 7.62, 9.62], [5.72, 7.69, 3.81], [4.93, 4.79, 7.5], [0.18, 2.28, 7.95], [1.5, 8.48, 5.63], [4.4, 1.79, 4.73], [6.19, 9.93, 4.32], [9.64, 10.1, 1.0], [6.79, 3.9, 5.11], [8.45, 2.02, 7.13], [5.12, 5.02, 1.0], [4.75, 7.17, 7.85], [2.38, 4.91, 8.4], [9.84, 2.24, 1.39], [7.94, 8.8, 2.67], [6.58, 2.6, 1.02], [7.47, 4.42, 2.46], [8.72, 5.92, 5.9], [6.91, 1.27, 5.32], [0.21, 2.08, 5.5], [1.26, 0.1, 1.92], [5.52, 2.58, 6.88], [5.18, 7.63, 10.56], [8.85, 3.0, 9.6], [2.69, 6.45, 1.16], [3.89, 5.76, 3.55], [10.27, 0.03, 7.09], [2.99, 2.41, 6.74], [2.84, 4.17, 0.27], [2.85, 2.16, 2.4], [9.51, 5.01, 0.85], [8.48, 0.43, 8.93], [2.55, 0.08, 6.04], [4.73, 3.56, 2.82], [6.99, 6.81, 1.6], [7.93, 7.99, 4.92], [4.26, 2.26, 0.3], [9.31, 6.31, 3.02], [5.3, 1.08, 2.56], [8.84, 2.36, 4.06], [9.76, 8.51, 6.38], [10.39, 8.65, 2.95], [2.99, 5.63, 5.88], [0.09, 4.64, 4.71], [7.43, 4.46, 7.53], [7.46, 7.21, 7.55], [0.73, 6.24, 6.6], [10.03, 4.51, 7.81], [2.4, 3.77, 4.27], [3.11, 8.81, 1.28], [7.44, 9.44, 0.32], [4.99, 10.55, 6.37], [5.82, 0.46, 10.64], [9.2, 7.61, 0.68], [3.88, 8.24, 5.4], [0.64, 10.37, 4.48], [0.89, 8.87, 8.33], [9.25, 8.81, 9.08], [1.57, 6.44, 3.75]], "P": [[8.14, 1.15, 0.29], [1.76, 0.51, 8.09], [4.09, 3.12, 8.82], [1.31, 4.01, 6.53], [9.91, 0.63, 3.01], [10.33, 7.07, 4.79], [8.94, 3.7, 5.82], [0.46, 6.62, 1.48], [4.31, 9.4, 9.78], [6.77, 2.52, 3.29], [1.36, 2.32, 0.74], [3.62, 0.29, 1.4], [2.5, 7.31, 7.34], [7.33, 4.51, 0.19], [6.53, 0.81, 7.84], [9.66, 4.0, 2.84], [2.03, 8.67, 3.31], [4.09, 5.8, 9.76], [7.24, 5.94, 3.99], [9.78, 6.88, 7.9], [4.66, 7.2, 1.97], [2.11, 1.47, 4.33], [7.25, 7.56, 9.82], [4.56, 4.12, 5.25], [6.03, 8.44, 6.23]]}}, "density": {"method": "The volume that VASP's r²SCAN gave after the learned potential's quench.", "known_error": "Against 31 measured amorphous metals it was 3% high on average, and its root-mean-square error in a change was 9%.", "g_per_cm3": 7.07}}